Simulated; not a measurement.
{"material": "amorphous SiO₂/largely crystalline HfO₂ with an oxide layer of P, at 3.6×10¹⁴ cations/cm²", "family": "thinner and thicker dipole layers between amorphous silica and largely crystalline hafnia", "design": {"dopant": "P", "codopant": null, "share": 50, "cations": 4}, "added_cations_1e14_per_cm2": {"P": 3.63}, "method": "Learned potentials made this structure. NEP89 quenched the two films, and PET-MAD relaxed them, and then, with every mass set to 25 u, melted the middle of the stack at 5000 K, held it at 3200 K for 4.5 ps, cooled it to 1400 K in 9 ps and then to 100 K, and relaxed it. r²SCAN at 500 eV (PAW, Γ point, dipole correction) then relaxed it for up to 12 steps, towards 0.12 eV/Å. Atoms tagged 0 stayed where the potentials put them, and those tagged 2 moved as one body. The undoped stacks' and crystalline oxides' values were calculated beforehand in the DFT code, with the same PAW files. A threshold shift is the vacuum step of a blank, which is the same stack with a layer of HfO₂, less this stack's. In trials with P alone, at eight cations a cell, no chain of bonds joined the silica to the hafnia in 3 of 16 cells. The shift of such a cell is that of two separate faces with the oxide between them, and not of a bonded gate stack. The blank's layer has as many cations as this one. What HSE06 adds to the blank is taken from a blank with eight. No cell was tested for whether bonds still join the silica to the hafnia.", "check_against_measurements": "At this dose the method failed its check. With La, Al and Y, mean shifts from the blank were 0.165 V off, where predicting no shift gives 0.166, though the three came out in the measured order. From the stack with no layer, which wasn't the check's zero, they were 0.05 V off. The measured values were interpolated or scaled from other doses, and the other elements and quantities are unchecked at this one. No measured shift was compared for P.", "limits": "There is no silicon channel, gate metal or fixed charge, and the layer was put at the interface by hand. The potentials have no explicit long-range electrostatics. PET-MAD's energies favour large dipoles more than r²SCAN's do, so it probably exaggerates differences between layers. The slab's free faces can set its gap. The melt's height is fixed by an assumed volume for each oxide, which the added thickness mostly repeats.", "note": "This is one small glass. Its step scatters from glass to glass by 0.6 to 1.2 V, depending on the layer, so only the mean of many is a prediction. A state's shares are as the DFT code divides it among the atoms, and another division would give other shares.", "zero_of_the_shifts": "The blank only adds HfO₂ to HfO₂, which should shift nothing, yet its vacuum step lies 0.21 ± 0.05 V from that of the stack with no layer, for an unknown cause. So the zero of these shifts is unsure by about that much, and those from the blank were mostly more negative than the measured ones.", "threshold_shift_of_all_cells_V": {"mean": -0.43, "standard_error": 0.091, "cells": 123, "mean_from_the_stack_with_no_layer": -0.207}, "r2SCAN": {"vacuum_step_hafnia_less_silica_eV": -3.432, "slab_gap_eV": 2.734, "highest_filled_state_shares": {"Si": 0.03, "O": 0.96, "Hf": 0.01, "P": 0.0}, "lowest_empty_state_shares": {"Si": 0.0, "O": 0.43, "Hf": 0.57, "P": 0.0}, "threshold_shift_V": 1.776, "largest_force_left_eV_per_angstrom": 0.074, "dopants": {"P": {"effective_coordination_number": 3.9, "oxygen_bond_angstrom": 1.534, "share_of_its_oxygens_on_Si": 0.06, "share_of_its_oxygens_on_Hf": 0.88}}, "Si_O_Si_bridges": 45, "oxygens_on_one_Si": 6, "O_O_bonds": 0}, "structure_from_the_learned_potentials": {"cell_angstrom": [10.5, 10.5, 28.0], "elements": "Si O O Si O O Si O O O O O O O O O O O Si Si O Si O O O O Si Si O O Si O O Si Si O Si O Si Si O O O O Si Si O O O O O O O Si Si O O O Si Si Si O O Si O O O Si O O O Si O O O O Hf O O O O Hf O O O O Hf O O O O O O Hf O Hf O O Hf O O O O Hf Hf Hf Hf Hf O Hf Hf Hf Hf O Hf Hf Hf O Hf O O O O Hf O Hf O O O O O O O O O O Hf O O Hf O Hf O O P O P O O O O P O O O O O P", "tags": "00100110100011011001000010011011101100100111100001101101110010010111010111121121111211222212122221221222112121112122112211122111221212221122211211111111111111", "positions_angstrom": [[9.808, 4.388, 5.836], [6.827, 3.411, 7.63], [9.87, 7.144, 11.825], [0.954, 9.727, 6.283], [6.502, 7.398, 5.287], [4.901, 6.862, 9.77], [3.008, 4.495, 9.012], [2.878, 5.903, 8.192], [8.501, 7.699, 9.614], [0.759, 0.532, 5.297], [5.803, 4.938, 5.839], [9.678, 7.114, 7.291], [5.815, 5.518, 12.124], [4.441, 1.044, 11.429], [9.866, 4.404, 7.45], [3.029, 8.398, 8.877], [9.314, 1.786, 11.72], [4.779, 7.23, 7.124], [6.358, 0.833, 6.271], [8.628, 0.497, 10.982], [8.28, 4.0, 5.441], [10.03, 7.358, 5.728], [0.396, 3.266, 5.343], [7.738, 0.859, 7.17], [6.192, 4.649, 9.837], [0.888, 8.255, 5.602], [6.811, 3.658, 6.033], [9.633, 8.228, 10.678], [2.472, 9.893, 10.964], [4.859, 0.7, 6.987], [0.118, 4.402, 8.937], [2.346, 7.325, 11.177], [6.153, 2.901, 12.265], [3.263, 0.778, 7.422], [5.823, 3.432, 8.866], [3.582, 4.794, 10.554], [3.914, 7.117, 8.467], [10.159, 9.804, 7.305], [5.918, 1.659, 11.257], [6.037, 6.415, 6.482], [4.265, 3.652, 8.448], [0.492, 3.891, 12.066], [6.028, 2.076, 9.689], [1.62, 3.705, 8.804], [5.095, 5.515, 10.664], [0.844, 1.93, 6.148], [7.196, 6.24, 7.641], [6.655, 10.052, 5.29], [10.175, 5.834, 5.161], [1.969, 1.892, 11.244], [0.453, 5.636, 9.926], [2.39, 1.992, 6.711], [0.484, 8.604, 9.831], [3.055, 0.839, 10.632], [7.415, 8.677, 5.684], [9.172, 9.572, 11.468], [9.601, 3.46, 9.803], [3.203, 0.988, 9.027], [9.21, 0.554, 7.817], [8.287, 7.394, 8.059], [1.589, 2.704, 12.569], [6.299, 2.237, 5.426], [8.869, 8.301, 5.04], [2.067, 8.548, 10.184], [10.222, 1.77, 7.348], [8.335, 4.292, 12.028], [7.066, 0.536, 11.402], [6.828, 4.323, 12.705], [7.6, 8.695, 7.327], [8.958, 0.543, 9.395], [2.43, 9.941, 6.951], [9.487, 3.366, 11.403], [7.444, 3.5, 17.144], [7.1, 4.527, 14.285], [6.197, 2.562, 19.291], [6.195, 8.922, 22.949], [6.235, 4.67, 16.044], [2.626, 7.919, 18.598], [2.697, 8.925, 22.951], [4.604, 4.653, 14.587], [0.753, 2.023, 13.744], [0.754, 1.144, 15.438], [4.369, 5.33, 17.241], [4.442, 6.52, 20.946], [2.782, 5.461, 19.314], [7.144, 6.233, 16.915], [4.44, 2.522, 22.523], [9.693, 6.484, 22.908], [0.943, 9.244, 21.137], [2.693, 3.67, 22.96], [9.222, 4.91, 19.23], [6.191, 1.229, 22.893], [2.754, 2.781, 18.989], [2.694, 10.359, 21.417], [0.936, 1.274, 20.938], [6.195, 10.36, 21.42], [4.439, 1.269, 20.937], [10.228, 8.231, 15.822], [9.695, 10.364, 21.423], [9.695, 8.927, 22.955], [0.884, 10.23, 17.592], [4.444, 9.242, 21.132], [7.944, 1.273, 20.941], [4.445, 7.776, 22.527], [1.1, 1.503, 18.739], [8.085, 3.046, 18.921], [0.941, 2.522, 22.528], [2.547, 4.199, 17.392], [6.188, 3.671, 22.95], [1.02, 6.781, 18.82], [7.962, 6.432, 18.692], [1.044, 6.133, 11.934], [7.946, 7.776, 22.528], [2.837, 0.754, 15.838], [6.192, 5.11, 21.426], [2.692, 5.111, 21.433], [4.539, 6.541, 18.792], [3.003, 3.188, 13.24], [0.944, 7.778, 22.532], [9.692, 1.231, 22.898], [4.895, 8.517, 17.675], [2.833, 0.187, 19.166], [6.211, 5.401, 19.344], [9.694, 5.114, 21.434], [7.947, 6.522, 20.945], [2.956, 9.516, 17.389], [9.598, 1.694, 18.889], [7.38, 9.36, 17.398], [7.944, 3.996, 21.14], [7.948, 9.245, 21.135], [1.022, 5.484, 17.448], [2.694, 6.483, 22.904], [9.446, 0.565, 15.992], [2.689, 1.229, 22.888], [0.943, 3.997, 21.145], [6.197, 6.48, 22.898], [9.463, 9.487, 17.089], [2.612, 5.559, 13.238], [4.439, 3.993, 21.135], [7.942, 2.524, 22.527], [9.691, 3.673, 22.96], [4.526, 1.705, 18.89], [1.138, 2.505, 17.016], [0.94, 6.525, 20.95], [3.175, 4.493, 14.14], [2.228, 8.353, 15.897], [1.011, 8.415, 14.895], [4.694, 0.422, 17.182], [5.944, 10.335, 19.233], [0.972, 9.872, 14.428], [1.008, 7.382, 13.841], [6.202, 9.115, 18.332], [4.233, 2.718, 16.853], [9.66, 7.749, 18.56], [6.504, 7.909, 19.244], [5.135, 1.455, 14.808], [2.299, 4.263, 15.379], [4.279, 1.4, 15.98]]}, "structure_after_r2SCAN": {"cell_angstrom": [10.5, 10.5, 28.0], "elements": "Si O O Si O O Si O O O O O O O O O O O Si Si O Si O O O O Si Si O O Si O O Si Si O Si O Si Si O O O O Si Si O O O O O O O Si Si O O O Si Si Si O O Si O O O Si O O O Si O O O O Hf O O O O Hf O O O O Hf O O O O O O Hf O Hf O O Hf O O O O Hf Hf Hf Hf Hf O Hf Hf Hf Hf O Hf Hf Hf O Hf O O O O Hf O Hf O O O O O O O O O O Hf O O Hf O Hf O O P O P O O O O P O O O O O P", "tags": "00100110100011011001000010011011101100100111100001101101110010010111010111121121111211222212122221221222112121112122112211122111221212221122211211111111111111", "positions_angstrom": [[9.808, 4.388, 5.836], [6.827, 3.411, 7.63], [9.864, 7.1, 11.805], [0.954, 9.727, 6.283], [6.502, 7.398, 5.287], [4.871, 6.83, 9.788], [2.983, 4.476, 8.976], [2.878, 5.903, 8.192], [8.486, 7.672, 9.616], [0.759, 0.532, 5.297], [5.803, 4.938, 5.839], [9.678, 7.114, 7.291], [5.674, 5.413, 12.154], [4.268, 1.107, 11.398], [9.866, 4.404, 7.45], [2.976, 8.34, 8.926], [8.984, 1.703, 11.69], [4.779, 7.23, 7.124], [6.358, 0.833, 6.271], [8.429, 0.371, 10.925], [8.28, 4.0, 5.441], [10.03, 7.358, 5.728], [0.396, 3.266, 5.343], [7.738, 0.859, 7.17], [6.157, 4.61, 9.871], [0.888, 8.255, 5.602], [6.811, 3.658, 6.033], [9.603, 8.197, 10.688], [2.543, 9.742, 11.038], [4.859, 0.7, 6.987], [0.068, 4.278, 8.921], [2.209, 7.197, 11.263], [6.078, 2.757, 12.231], [3.263, 0.778, 7.422], [5.815, 3.417, 8.855], [3.515, 4.756, 10.533], [3.914, 7.117, 8.467], [10.159, 9.804, 7.305], [5.786, 1.563, 11.181], [6.037, 6.415, 6.482], [4.265, 3.652, 8.448], [0.246, 3.597, 12.118], [5.989, 2.037, 9.648], [1.601, 3.667, 8.784], [5.02, 5.467, 10.66], [0.844, 1.93, 6.148], [7.196, 6.24, 7.641], [6.655, 10.052, 5.29], [10.175, 5.834, 5.161], [1.663, 1.631, 11.097], [0.344, 5.482, 9.962], [2.39, 1.992, 6.711], [0.464, 8.601, 9.879], [2.93, 0.725, 10.6], [7.415, 8.677, 5.684], [9.054, 9.509, 11.485], [9.523, 3.33, 9.757], [3.152, 0.915, 9.023], [9.21, 0.554, 7.817], [8.287, 7.394, 8.059], [1.227, 2.292, 12.482], [6.299, 2.237, 5.426], [8.869, 8.301, 5.04], [2.034, 8.435, 10.253], [10.222, 1.77, 7.348], [8.189, 4.257, 11.96], [6.847, 0.345, 11.285], [6.694, 4.202, 12.646], [7.6, 8.695, 7.327], [8.902, 0.457, 9.386], [2.43, 9.941, 6.951], [9.276, 3.248, 11.339], [6.911, 2.886, 16.983], [6.884, 4.295, 14.252], [5.538, 1.748, 19.054], [5.532, 8.079, 22.804], [5.824, 4.14, 15.88], [1.998, 7.092, 18.528], [2.034, 8.082, 22.806], [4.279, 4.015, 14.534], [0.452, 1.395, 13.57], [0.178, 0.354, 15.158], [3.803, 4.5, 17.154], [3.778, 5.676, 20.802], [2.143, 4.629, 19.163], [6.512, 5.703, 16.864], [3.776, 1.678, 22.378], [9.03, 5.64, 22.763], [0.28, 8.401, 20.993], [2.03, 2.827, 22.816], [8.601, 4.16, 19.134], [5.528, 0.386, 22.749], [2.085, 1.98, 18.856], [2.03, 9.516, 21.272], [0.272, 0.43, 20.793], [5.532, 9.517, 21.276], [3.776, 0.426, 20.792], [9.513, 7.453, 15.702], [9.031, 9.52, 21.279], [9.032, 8.084, 22.811], [0.167, 9.417, 17.572], [3.781, 8.399, 20.987], [7.28, 0.43, 20.797], [3.782, 6.932, 22.382], [0.43, 0.747, 18.548], [7.411, 2.343, 18.765], [0.278, 1.678, 22.383], [1.941, 3.419, 17.217], [5.525, 2.827, 22.806], [0.378, 5.95, 18.677], [7.365, 5.719, 18.62], [0.916, 5.903, 11.884], [7.283, 6.933, 22.383], [2.155, -0.174, 15.723], [5.528, 4.267, 21.282], [2.029, 4.268, 21.288], [3.914, 5.715, 18.66], [2.626, 2.753, 13.174], [0.281, 6.934, 22.388], [9.028, 0.388, 22.753], [4.257, 7.689, 17.541], [2.176, -0.611, 19.032], [5.607, 4.579, 19.218], [9.03, 4.27, 21.289], [7.284, 5.678, 20.801], [2.314, 8.694, 17.326], [8.955, 1.054, 18.719], [6.735, 8.613, 17.333], [7.281, 3.152, 20.996], [7.284, 8.401, 20.99], [0.36, 4.637, 17.327], [2.03, 5.639, 22.759], [8.873, -0.219, 15.779], [2.026, 0.385, 22.744], [0.279, 3.154, 21.001], [5.533, 5.637, 22.753], [8.797, 8.762, 16.936], [2.508, 5.196, 13.172], [3.776, 3.15, 20.991], [7.278, 1.681, 22.383], [9.028, 2.829, 22.815], [3.852, 0.888, 18.725], [0.56, 1.682, 16.768], [0.276, 5.681, 20.805], [2.846, 4.035, 14.05], [1.494, 7.545, 15.916], [0.341, 7.578, 14.856], [4.05, -0.419, 17.027], [5.225, 9.521, 19.109], [0.347, 8.997, 14.276], [0.449, 6.427, 13.939], [5.537, 8.309, 18.216], [3.47, 1.833, 16.686], [9.042, 6.979, 18.464], [5.842, 7.131, 19.167], [4.389, 0.585, 14.623], [1.899, 3.846, 15.246], [3.581, 0.526, 15.822]]}, "run_times": ["melt and quench of 2 cells with the learned potential PET-MAD, 64 runs (158 atoms): 2,179 to 6,415 s each on 4 vCPUs (AMD EPYC, Intel Xeon).", "r²SCAN relaxation, 128 runs (158 atoms): 103 to 735 s each on 16 vCPUs (AMD EPYC, Intel Xeon).", "HSE06 single point, 4 runs (158 atoms): 361 to 470 s each on 16 vCPUs (AMD EPYC)."]}